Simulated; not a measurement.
{"step": "NH3* + F* → NH2* + HF*", "face": "γ-TiAl(110)", "about": "Part of a network of reactions for the thermal atomic layer deposition of TiAl on itself. The slab was cut from the crystal at rev-vdW-DF2's lattice (a = 2.808, c = 4.064 Å), and is 8.4 Å thick, with its lowest 57% of atoms held and Al outermost. Its indices are those of the usual four-atom cell, whose a is √2 times that one. In rev-vdW-DF2 it had the lowest surface energy, by only 1 to 3%, of 8 endings of 5 low-index faces that aren't polar, each in its smallest cell, at chemical potentials midway between those of the film's equilibria with its two neighbouring solids. In rev-vdW-DF2's tests of this slab with Cl, CO and an adatom, a finer k-mesh than the energies' moved an energy of adsorption by up to 0.02 eV (1.3%), a wider cell (where the site was the same) by 0.02 eV (1.4%), and more held layers by 0.09 eV (6.0%), where the percentages are of those energies' mean size. The film is taken to be this form of the crystal, though it may grow in another, or be amorphous. The clean slab has no moment in rev-vdW-DF2, but r²SCAN+rVV10 has a magnetic state that is 5 meV an atom lower, which isn't used.", "method": "Plane-wave PAW DFT in our DFT code. rev-vdW-DF2 made the structures and vibrations, from starts that learned potentials proposed, and r²SCAN+rVV10, optB88-vdW and RPBE are single points on those structures. optB88-vdW is close kin to rev-vdW-DF2, so their agreement shows little, and RPBE has no dispersion, so it binds large fragments too weakly. A star marks what is adsorbed. Each fragment is alone in its cell on a clean face, where a film that grows is crowded and rough. Energies are electronic, with no zero-point energy unless they say so. The slab is Al48Ti36, with its lowest 48 atoms held, in a cell of 1.37 nm² by 25 Å, with a dipole correction. Its k-mesh is 2×2 shifted for structures and 3×3 for energies, which are extrapolated from a Gaussian smearing of 0.2 eV. Each energy had a search for lower electronic states. rev-vdW-DF2's also tested for a magnet, and the other methods have spin only where it found one. Wavenumbers are with the slab held still, so by the reduced mass the stretch of a bond to one of its atoms is too low, by up to about half where that atom is much the lighter. Reactants and products are each at their lowest found, and apart, from runs that aren't among those timed here. Atoms count as bonded within 1.22 times the sum of their covalent radii plus 0.1 Å, and hollows of different stacking aren't told apart.", "search": "The learned potential PET-MAD began 18 scans and 40 guesses with the bonds half made, and refined the lowest, which it also tried at 24 other places. Another learned potential climbed from 32 copies of the lowest tops. DFT tried 4 of the lowest paths, and a lower one may exist. Moves between sites and conformers are taken to be faster than the step. One calculator jumped between all these structures, which is the likely cause of any warning on its trajectory's energy.", "known_errors": ["Against 15 barriers of small molecules on Ru, Rh, Ir and NiAl, derived from measurements (three are those of functionals that match molecular beams, one of them RPBE), the mean absolute error was 0.41 eV (46% of the mean size) in rev-vdW-DF2, 0.50 (55%) in r²SCAN+rVV10, 0.35 (39%) in optB88-vdW and 0.16 (18%) in RPBE. On average rev-vdW-DF2 put the 7 from the gas 0.56 eV (77%) too low, the 5 splittings on the surface 0.29 eV (31%) too low and the 3 recombinations 0.28 eV (22%) too high. In rev-vdW-DF2, 29 differences between them of over 0.2 eV (0.87 on average) were 58% off, and 86% had the right sign. So rev-vdW-DF2 missed our pass mark (0.2 eV and 25%, with differences under 50% off and 85% right in sign). RPBE met it. Trends between faces are barely tested. No measured case had a halogen, a precursor or a large ligand, or was on Mo or a silicide.", "A random 162 steps were searched again on PET-MAD alone, about three times as hard and from another seed. In rev-vdW-DF2 its top was over 0.1 eV lower (about 14% of a typical barrier) in 24, and that much higher in 11. Only 10 of the lower ones were converged saddles that lead to the products, and those were at most 0.5 eV lower.", "As a test of the program alone, VASP made r²SCAN+rVV10 single points on the same structures for 1099 steps of smaller fragments without spin. Its barriers differed from our DFT code's by a mean 0.004 eV (0.6% of their mean size), and by at most 0.03."], "outcome": "The top is a saddle that was converged on DFT's forces, with a negative curvature along its mode. DFT relaxations from its two sides gave the structures before and after it. Those could stop at 0.05 eV/Å, so either may be a shelf and no true minimum.", "top_above_the_reactants_eV": {"rev-vdW-DF2": 1.54, "r²SCAN+rVV10": 1.68, "optB88-vdW": 1.57, "RPBE": 1.47, "range": "0.21 eV, 13% of their mean size (0.14 eV without RPBE)"}, "reaction_energy_eV": {"rev-vdW-DF2": 1.07, "r²SCAN+rVV10": 1.16, "optB88-vdW": 1.11, "RPBE": 1.01, "range": "0.15 eV, 14% of their mean size (0.09 eV without RPBE)", "signs": "agree"}, "rates": {"about": "By transition-state theory, at kT/h over the highest in free energy of the top and the two sides, with no tunnelling, diffusion or count of equivalent paths. Where two fragments meet, a constant is per site, and is to be multiplied by both coverages. The adsorbate's atoms vibrate harmonically on a rigid slab, with imaginary modes and those under 50 cm⁻¹ raised to that, which understates the entropy of what is loosely bound.", "°C": [200, 300, 400], "forward": {"rev-vdW-DF2_zero_point_change_to_the_top_eV": -0.08, "rev-vdW-DF2_prefactor_over_the_top_at_300_°C_per_s": "3.4e+12", "log10_rate_constant_per_s": {"rev-vdW-DF2": [-3.0, -0.3, 1.6], "r²SCAN+rVV10": [-4.6, -1.6, 0.5], "optB88-vdW": [-3.4, -0.6, 1.4], "RPBE": [-2.3, 0.3, 2.2], "range": [2.3, 1.9, 1.7], "range_without_RPBE": [1.6, 1.3, 1.1]}}, "backward": {"rev-vdW-DF2_zero_point_change_to_the_top_eV": 0.01, "rev-vdW-DF2_prefactor_over_the_top_at_300_°C_per_s": "1.3e+12", "log10_rate_constant_per_s": {"rev-vdW-DF2": [7.1, 8.0, 8.6], "r²SCAN+rVV10": [6.5, 7.5, 8.1], "optB88-vdW": [7.1, 8.0, 8.6], "RPBE": [7.3, 8.1, 8.7], "range": [0.8, 0.6, 0.6], "range_without_RPBE": [0.6, 0.5, 0.5]}}}, "in_rev-vdW-DF2": {"apart": {"NH3*": "N to 1 Al", "F*": "F to 2 Al", "HF*": "no bond to the slab", "NH2*": "N to 2 Al"}, "along_the_path": {"before": {"eV_against_the_top_on_the_structures_mesh": -1.82, "parting_N1–H4_Å": 1.04, "forming_H4–F5_Å": 1.79, "bonded": "N to 1 Al; F to 1 Al"}, "top": {"eV_against_the_top_on_the_structures_mesh": 0.0, "parting_N1–H4_Å": 1.82, "forming_H4–F5_Å": 0.98, "bonded": "N to 1 Al"}, "after": {"eV_against_the_top_on_the_structures_mesh": -0.56, "parting_N1–H4_Å": 3.18, "forming_H4–F5_Å": 0.96, "bonded": "N to 2 Al"}}, "at_the_top": {"bonds_to_the_slab_Å": {"N1–Al(s)": [1.91]}, "own_bonds_Å": {"N1–H2": 1.02, "N1–H3": 1.02, "H4–F5": 0.98}, "bader_charge_e": -0.88, "bader_charges_e": {"N1": -1.5, "H2": 0.36, "H3": 0.36, "H4": 0.66, "F5": -0.77}, "work_function_eV": {"clean": 4.29, "with_it": 4.26}, "largest_move_of_a_slab_atom_Å": 0.08, "wavenumbers_cm-1": "170i 48 86 117 126 457 519 544 577 860 893 1481 3028 3363 3466", "structure_Å": "N1 0.00 0.00 1.74; H2 0.84 -0.28 2.25; H3 -0.84 -0.28 2.26; H4 0.00 1.70 2.38; F5 0.00 2.65 2.60; Al(s) 0.00 0.86 0.04"}}, "notes_on_the_results": {"doubts": ["The minimum just before the top, with the reactants side by side, lies 0.28 eV below them apart, so the barrier from there is that much higher."]}, "run_times": ["a search for a fragment's poses with the learned potential PET-MAD (88 atoms): 89 s on 16 vCPUs (AMD EPYC).", "a search for a step's saddles with the learned potential PET-MAD (89 atoms): 2,925 s on 16 vCPUs (AMD EPYC).", "rev-vdW-DF2 search for a saddle and its ends in our DFT code, with the learned potential PET-MAD choosing the steps, 2 runs (89 atoms): 832 to 1,321 s each on 16 vCPUs (AMD EPYC, Intel Xeon).", "rev-vdW-DF2 relaxation of a slab in our DFT code (84 atoms): 24 s on 16 vCPUs (AMD EPYC).", "rev-vdW-DF2 single point on a slab in our DFT code, with a search for lower electronic states, 3 runs (84 to 89 atoms): 22 to 326 s each on 16 vCPUs (AMD EPYC).", "r²SCAN+rVV10 single point on a slab in our DFT code, with a search for lower electronic states, 2 runs (84 to 89 atoms): 85 to 164 s each on 16 vCPUs (AMD EPYC).", "optB88-vdW single point on a slab in our DFT code, with a search for lower electronic states, 2 runs (84 to 89 atoms): 35 to 64 s each on 16 vCPUs (AMD EPYC, Intel Xeon).", "RPBE single point on a slab in our DFT code, with a search for lower electronic states, 2 runs (84 to 89 atoms): 26 to 59 s each on 16 vCPUs (AMD EPYC).", "searches for saddles and their ends with a learned potential, and not DFT (89 atoms): 34 s on one shared H100.", "rev-vdW-DF2 force constants of an adsorbate by finite differences in our DFT code (89 atoms): 441 s on 16 vCPUs (AMD EPYC)."]}